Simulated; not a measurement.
{"series": "on hydroxylated α-Al₂O₃(0001), with 15.3 bridging OH per nm²: InL₃ binds at O–H and loses L as HL", "what_changes": "the ligand L", "about": "These values are gathered from the members' own records, and the series may have further members that aren't given here. A pair of members is compared in the methods that have both. The methods disagree on it if two put it in opposite orders, each by more than any stated margin, and it's otherwise too close to tell if one is within that margin. Signs are counted likewise. A percentage is null where the mean size is within the margin. Agreement between methods doesn't show that they're right.", "quantities": [{"quantity": "the barrier from the lowest earlier minimum on the surface to the saddle, in eV", "methods_and_checks": ["Plane-wave PAW DFT on slabs in VASP 6.6.1, with no zero-point terms. A learned potential proposed the structures, r²SCAN+rVV10 converged them, and any other method is a single point on those. This sort of step missed our check against measurements. Against 4 measured apparent activation energies, of silanes with silica's OH and of water with Al–CH₃, with zero-point terms added, r²SCAN+rVV10 was off by 0.27 eV on average (31% of their mean size), and too low in 2. On the same structures the error was 0.26 eV (30%) in HSE06-D3(BJ), 0.28 eV (33%) in rev-vdW-DF2, 0.48 eV (56%) in RPBE. Of 5 differences over 0.3 eV between those cases, r²SCAN+rVV10 had the right sign in 3, and was off by 0.45 eV (55%) on average. One reference was measured in supercritical CO₂, and one is our slope through two measured rates. No barrier of a metal precursor, or on a nitride, was checked. As a rough test of energies, one molecule's ligand exchanges in r²SCAN+rVV10 released this share of a whole cycle's measured heat, which includes the film's condensation: 72% for Al₂O₃. These checks, and any counts of repeated searches, are from calculations in our DFT code, another code. On our DFT code's structures for 81 cases, VASP's barriers and energies differed from that code's by a mean 0.016 eV in r²SCAN+rVV10 (1.4% of their mean size), by 0.009 eV or less in HSE06-D3(BJ) and RPBE (under 1%), and by 0.031 eV in rev-vdW-DF2 (3%). In the 38 quickest of 64 cases that were repeated whole, r²SCAN+rVV10's values differed by a median 0.013 eV (1%). But three of those searches ended with another path or site, and had values up to fourfold, or 1.5 eV, apart. RPBE has no dispersion term, so can put a state that dispersion binds, as it does a large adsorbed molecule, far too high. The methods' agreement is therefore also counted without it."], "members": [{"member": "Cl (monomer)", "note": "Its own record lists a doubt. Its saddle is very loose, or another motion's.", "r²SCAN+rVV10": 1.86, "HSE06-D3(BJ)": 1.83, "rev-vdW-DF2": 1.7, "RPBE": 1.52}, {"member": "Et", "r²SCAN+rVV10": 1.04, "HSE06-D3(BJ)": 1.14, "rev-vdW-DF2": 0.99, "RPBE": 1.18}, {"member": "NMe₂ (monomer)", "note": "Its own record lists a doubt.", "r²SCAN+rVV10": 0.41, "HSE06-D3(BJ)": 0.51, "rev-vdW-DF2": 0.49, "RPBE": 0.77}, {"member": "acac", "note": "Its own record lists a doubt.", "r²SCAN+rVV10": 1.32, "HSE06-D3(BJ)": 1.32, "rev-vdW-DF2": 1.27, "RPBE": 1.48}], "agreement": {"margin": 0.03, "all methods but RPBE": {"on_each_member's_sign": {"agree": 4, "disagree": 0}, "on_each_pair's_order": {"agree": 6, "disagree": 0}}, "all methods": {"on_each_member's_sign": {"agree": 4, "disagree": 0}, "on_each_pair's_order": {"agree": 6, "disagree": 0}}, "HSE06-D3(BJ) against r²SCAN+rVV10": {"on_each_member's_sign": {"agree": 4, "disagree": 0}, "on_each_pair's_order": {"agree": 6, "disagree": 0}, "mean_difference": 0.0425, "mean_absolute_difference_as_percent_of_the_mean_size": 5.0, "mean_absolute_difference_in_changes_between_members_as_percent_of_their_mean_size": 10.6}, "rev-vdW-DF2 against r²SCAN+rVV10": {"on_each_member's_sign": {"agree": 4, "disagree": 0}, "on_each_pair's_order": {"agree": 6, "disagree": 0}, "mean_difference": -0.045, "mean_absolute_difference_as_percent_of_the_mean_size": 7.3, "mean_absolute_difference_in_changes_between_members_as_percent_of_their_mean_size": 15.6}, "RPBE against r²SCAN+rVV10": {"on_each_member's_sign": {"agree": 4, "disagree": 0}, "on_each_pair's_order": {"agree": 6, "disagree": 0}, "mean_difference": 0.08, "mean_absolute_difference_as_percent_of_the_mean_size": 21.6, "mean_absolute_difference_in_changes_between_members_as_percent_of_their_mean_size": 45.8}}}, {"quantity": "the largest rise on the whole way from the reactants to the products, any desorption included, in eV", "methods_and_checks": ["Plane-wave PAW DFT on slabs in VASP 6.6.1, with no zero-point terms. A learned potential proposed the structures, r²SCAN+rVV10 converged them, and any other method is a single point on those. This sort of step missed our check against measurements. Against 4 measured apparent activation energies, of silanes with silica's OH and of water with Al–CH₃, with zero-point terms added, r²SCAN+rVV10 was off by 0.27 eV on average (31% of their mean size), and too low in 2. On the same structures the error was 0.26 eV (30%) in HSE06-D3(BJ), 0.28 eV (33%) in rev-vdW-DF2, 0.48 eV (56%) in RPBE. Of 5 differences over 0.3 eV between those cases, r²SCAN+rVV10 had the right sign in 3, and was off by 0.45 eV (55%) on average. One reference was measured in supercritical CO₂, and one is our slope through two measured rates. No barrier of a metal precursor, or on a nitride, was checked. As a rough test of energies, one molecule's ligand exchanges in r²SCAN+rVV10 released this share of a whole cycle's measured heat, which includes the film's condensation: 72% for Al₂O₃. These checks, and any counts of repeated searches, are from calculations in our DFT code, another code. On our DFT code's structures for 81 cases, VASP's barriers and energies differed from that code's by a mean 0.016 eV in r²SCAN+rVV10 (1.4% of their mean size), by 0.009 eV or less in HSE06-D3(BJ) and RPBE (under 1%), and by 0.031 eV in rev-vdW-DF2 (3%). In the 38 quickest of 64 cases that were repeated whole, r²SCAN+rVV10's values differed by a median 0.013 eV (1%). But three of those searches ended with another path or site, and had values up to fourfold, or 1.5 eV, apart. RPBE has no dispersion term, so can put a state that dispersion binds, as it does a large adsorbed molecule, far too high. The methods' agreement is therefore also counted without it."], "members": [{"member": "Cl (monomer)", "note": "Its own record lists a doubt.", "r²SCAN+rVV10": 2.32, "HSE06-D3(BJ)": 2.3, "rev-vdW-DF2": 2.13, "RPBE": 1.56}, {"member": "Et", "r²SCAN+rVV10": 1.04, "HSE06-D3(BJ)": 1.14, "rev-vdW-DF2": 0.99, "RPBE": 1.5}, {"member": "NMe₂ (monomer)", "note": "Its own record lists a doubt.", "r²SCAN+rVV10": 1.01, "HSE06-D3(BJ)": 0.91, "rev-vdW-DF2": 0.91, "RPBE": 0.77}, {"member": "acac", "note": "Its own record lists a doubt.", "r²SCAN+rVV10": 1.45, "HSE06-D3(BJ)": 1.34, "rev-vdW-DF2": 1.31, "RPBE": 2.67}], "agreement": {"margin": 0.03, "all methods but RPBE": {"on_each_member's_sign": {"agree": 4, "disagree": 0}, "on_each_pair's_order": {"agree": 5, "disagree": 0, "too_close_to_tell": 1}}, "all methods": {"on_each_member's_sign": {"agree": 4, "disagree": 0}, "on_each_pair's_order": {"agree": 4, "disagree": 1, "too_close_to_tell": 1}}, "HSE06-D3(BJ) against r²SCAN+rVV10": {"on_each_member's_sign": {"agree": 4, "disagree": 0}, "on_each_pair's_order": {"agree": 5, "disagree": 0, "too_close_to_tell": 1}, "mean_difference": -0.0325, "mean_absolute_difference_as_percent_of_the_mean_size": 5.7, "mean_absolute_difference_in_changes_between_members_as_percent_of_their_mean_size": 16.4}, "rev-vdW-DF2 against r²SCAN+rVV10": {"on_each_member's_sign": {"agree": 4, "disagree": 0}, "on_each_pair's_order": {"agree": 5, "disagree": 0, "too_close_to_tell": 1}, "mean_difference": -0.12, "mean_absolute_difference_as_percent_of_the_mean_size": 8.2, "mean_absolute_difference_in_changes_between_members_as_percent_of_their_mean_size": 10.6}, "RPBE against r²SCAN+rVV10": {"on_each_member's_sign": {"agree": 4, "disagree": 0}, "on_each_pair's_order": {"agree": 4, "disagree": 1, "too_close_to_tell": 1}, "mean_difference": 0.17, "mean_absolute_difference_as_percent_of_the_mean_size": 46.0, "mean_absolute_difference_in_changes_between_members_as_percent_of_their_mean_size": 153.0}}}, {"quantity": "the saddle's energy from the gas, in eV", "methods_and_checks": ["Plane-wave PAW DFT on slabs in VASP 6.6.1, with no zero-point terms. A learned potential proposed the structures, r²SCAN+rVV10 converged them, and any other method is a single point on those. This sort of step missed our check against measurements. Against 4 measured apparent activation energies, of silanes with silica's OH and of water with Al–CH₃, with zero-point terms added, r²SCAN+rVV10 was off by 0.27 eV on average (31% of their mean size), and too low in 2. On the same structures the error was 0.26 eV (30%) in HSE06-D3(BJ), 0.28 eV (33%) in rev-vdW-DF2, 0.48 eV (56%) in RPBE. Of 5 differences over 0.3 eV between those cases, r²SCAN+rVV10 had the right sign in 3, and was off by 0.45 eV (55%) on average. One reference was measured in supercritical CO₂, and one is our slope through two measured rates. No barrier of a metal precursor, or on a nitride, was checked. As a rough test of energies, one molecule's ligand exchanges in r²SCAN+rVV10 released this share of a whole cycle's measured heat, which includes the film's condensation: 72% for Al₂O₃. These checks, and any counts of repeated searches, are from calculations in our DFT code, another code. On our DFT code's structures for 81 cases, VASP's barriers and energies differed from that code's by a mean 0.016 eV in r²SCAN+rVV10 (1.4% of their mean size), by 0.009 eV or less in HSE06-D3(BJ) and RPBE (under 1%), and by 0.031 eV in rev-vdW-DF2 (3%). In the 38 quickest of 64 cases that were repeated whole, r²SCAN+rVV10's values differed by a median 0.013 eV (1%). But three of those searches ended with another path or site, and had values up to fourfold, or 1.5 eV, apart. RPBE has no dispersion term, so can put a state that dispersion binds, as it does a large adsorbed molecule, far too high. The methods' agreement is therefore also counted without it."], "members": [{"member": "Cl (monomer)", "note": "Its own record lists a doubt. Its saddle is very loose, or another motion's.", "r²SCAN+rVV10": -0.98, "HSE06-D3(BJ)": -1.08, "rev-vdW-DF2": -0.79, "RPBE": 0.4}, {"member": "Et", "r²SCAN+rVV10": -0.39, "HSE06-D3(BJ)": -0.38, "rev-vdW-DF2": -0.22, "RPBE": 1.5}, {"member": "NMe₂ (monomer)", "note": "Its own record lists a doubt.", "r²SCAN+rVV10": -2.02, "HSE06-D3(BJ)": -2.04, "rev-vdW-DF2": -1.75, "RPBE": 0.59}, {"member": "acac", "note": "Its own record lists a doubt.", "r²SCAN+rVV10": -0.61, "HSE06-D3(BJ)": -0.69, "rev-vdW-DF2": -0.45, "RPBE": 2.67}], "agreement": {"margin": 0.03, "all methods but RPBE": {"on_each_member's_sign": {"agree": 4, "disagree": 0}, "on_each_pair's_order": {"agree": 6, "disagree": 0}}, "all methods": {"on_each_member's_sign": {"agree": 0, "disagree": 4}, "on_each_pair's_order": {"agree": 4, "disagree": 2}}, "HSE06-D3(BJ) against r²SCAN+rVV10": {"on_each_member's_sign": {"agree": 4, "disagree": 0}, "on_each_pair's_order": {"agree": 6, "disagree": 0}, "mean_difference": -0.0475, "mean_absolute_difference_as_percent_of_the_mean_size": 5.3, "mean_absolute_difference_in_changes_between_members_as_percent_of_their_mean_size": 7.4}, "rev-vdW-DF2 against r²SCAN+rVV10": {"on_each_member's_sign": {"agree": 4, "disagree": 0}, "on_each_pair's_order": {"agree": 6, "disagree": 0}, "mean_difference": 0.197, "mean_absolute_difference_as_percent_of_the_mean_size": 19.7, "mean_absolute_difference_in_changes_between_members_as_percent_of_their_mean_size": 6.7}, "RPBE against r²SCAN+rVV10": {"on_each_member's_sign": {"agree": 0, "disagree": 4}, "on_each_pair's_order": {"agree": 4, "disagree": 2}, "mean_difference": 2.29, "mean_absolute_difference_as_percent_of_the_mean_size": 229.0, "mean_absolute_difference_in_changes_between_members_as_percent_of_their_mean_size": 122.1}}}, {"quantity": "the adsorption energy, in eV", "methods_and_checks": ["Plane-wave PAW DFT on slabs in VASP 6.6.1, with no zero-point terms. A learned potential proposed the structures, r²SCAN+rVV10 converged them, and any other method is a single point on those. This sort of step missed our check against measurements. Against 4 measured apparent activation energies, of silanes with silica's OH and of water with Al–CH₃, with zero-point terms added, r²SCAN+rVV10 was off by 0.27 eV on average (31% of their mean size), and too low in 2. On the same structures the error was 0.26 eV (30%) in HSE06-D3(BJ), 0.28 eV (33%) in rev-vdW-DF2, 0.48 eV (56%) in RPBE. Of 5 differences over 0.3 eV between those cases, r²SCAN+rVV10 had the right sign in 3, and was off by 0.45 eV (55%) on average. One reference was measured in supercritical CO₂, and one is our slope through two measured rates. No barrier of a metal precursor, or on a nitride, was checked. As a rough test of energies, one molecule's ligand exchanges in r²SCAN+rVV10 released this share of a whole cycle's measured heat, which includes the film's condensation: 72% for Al₂O₃. These checks, and any counts of repeated searches, are from calculations in our DFT code, another code. On our DFT code's structures for 81 cases, VASP's barriers and energies differed from that code's by a mean 0.016 eV in r²SCAN+rVV10 (1.4% of their mean size), by 0.009 eV or less in HSE06-D3(BJ) and RPBE (under 1%), and by 0.031 eV in rev-vdW-DF2 (3%). In the 38 quickest of 64 cases that were repeated whole, r²SCAN+rVV10's values differed by a median 0.013 eV (1%). But three of those searches ended with another path or site, and had values up to fourfold, or 1.5 eV, apart. RPBE has no dispersion term, so can put a state that dispersion binds, as it does a large adsorbed molecule, far too high. The methods' agreement is therefore also counted without it."], "members": [{"member": "Cl (monomer)", "note": "Its own record lists a doubt.", "r²SCAN+rVV10": -2.84, "HSE06-D3(BJ)": -2.91, "rev-vdW-DF2": -2.49, "RPBE": -1.13}, {"member": "Et", "r²SCAN+rVV10": -1.43, "HSE06-D3(BJ)": -1.52, "rev-vdW-DF2": -1.21, "RPBE": 0.31}, {"member": "NMe₂ (monomer)", "note": "Its own record lists a doubt.", "r²SCAN+rVV10": -2.43, "HSE06-D3(BJ)": -2.55, "rev-vdW-DF2": -2.25, "RPBE": -0.17}, {"member": "acac", "note": "Its own record lists a doubt.", "r²SCAN+rVV10": -1.94, "HSE06-D3(BJ)": -2.01, "rev-vdW-DF2": -1.72, "RPBE": 1.19}], "agreement": {"margin": 0.03, "all methods but RPBE": {"on_each_member's_sign": {"agree": 4, "disagree": 0}, "on_each_pair's_order": {"agree": 6, "disagree": 0}}, "all methods": {"on_each_member's_sign": {"agree": 2, "disagree": 2}, "on_each_pair's_order": {"agree": 5, "disagree": 1}}, "HSE06-D3(BJ) against r²SCAN+rVV10": {"on_each_member's_sign": {"agree": 4, "disagree": 0}, "on_each_pair's_order": {"agree": 6, "disagree": 0}, "mean_difference": -0.0875, "mean_absolute_difference_as_percent_of_the_mean_size": 4.1, "mean_absolute_difference_in_changes_between_members_as_percent_of_their_mean_size": 3.6}, "rev-vdW-DF2 against r²SCAN+rVV10": {"on_each_member's_sign": {"agree": 4, "disagree": 0}, "on_each_pair's_order": {"agree": 6, "disagree": 0}, "mean_difference": 0.242, "mean_absolute_difference_as_percent_of_the_mean_size": 11.2, "mean_absolute_difference_in_changes_between_members_as_percent_of_their_mean_size": 10.8}, "RPBE against r²SCAN+rVV10": {"on_each_member's_sign": {"agree": 2, "disagree": 2}, "on_each_pair's_order": {"agree": 5, "disagree": 1}, "mean_difference": 2.21, "mean_absolute_difference_as_percent_of_the_mean_size": 102.3, "mean_absolute_difference_in_changes_between_members_as_percent_of_their_mean_size": 101.3}}}, {"quantity": "the reaction energy, in eV", "methods_and_checks": ["Plane-wave PAW DFT on slabs in VASP 6.6.1, with no zero-point terms. A learned potential proposed the structures, r²SCAN+rVV10 converged them, and any other method is a single point on those. This sort of step missed our check against measurements. Against 4 measured apparent activation energies, of silanes with silica's OH and of water with Al–CH₃, with zero-point terms added, r²SCAN+rVV10 was off by 0.27 eV on average (31% of their mean size), and too low in 2. On the same structures the error was 0.26 eV (30%) in HSE06-D3(BJ), 0.28 eV (33%) in rev-vdW-DF2, 0.48 eV (56%) in RPBE. Of 5 differences over 0.3 eV between those cases, r²SCAN+rVV10 had the right sign in 3, and was off by 0.45 eV (55%) on average. One reference was measured in supercritical CO₂, and one is our slope through two measured rates. No barrier of a metal precursor, or on a nitride, was checked. As a rough test of energies, one molecule's ligand exchanges in r²SCAN+rVV10 released this share of a whole cycle's measured heat, which includes the film's condensation: 72% for Al₂O₃. These checks, and any counts of repeated searches, are from calculations in our DFT code, another code. On our DFT code's structures for 81 cases, VASP's barriers and energies differed from that code's by a mean 0.016 eV in r²SCAN+rVV10 (1.4% of their mean size), by 0.009 eV or less in HSE06-D3(BJ) and RPBE (under 1%), and by 0.031 eV in rev-vdW-DF2 (3%). In the 38 quickest of 64 cases that were repeated whole, r²SCAN+rVV10's values differed by a median 0.013 eV (1%). But three of those searches ended with another path or site, and had values up to fourfold, or 1.5 eV, apart. RPBE has no dispersion term, so can put a state that dispersion binds, as it does a large adsorbed molecule, far too high. The methods' agreement is therefore also counted without it."], "members": [{"member": "Cl (monomer)", "note": "Its own record lists a doubt.", "r²SCAN+rVV10": -0.91, "HSE06-D3(BJ)": -1.0, "rev-vdW-DF2": -0.67, "RPBE": 0.25}, {"member": "Et", "r²SCAN+rVV10": -1.84, "HSE06-D3(BJ)": -1.89, "rev-vdW-DF2": -1.65, "RPBE": -0.67}, {"member": "NMe₂ (monomer)", "note": "Its own record lists a doubt.", "r²SCAN+rVV10": -1.78, "HSE06-D3(BJ)": -1.92, "rev-vdW-DF2": -1.61, "RPBE": -0.6}, {"member": "acac", "note": "Its own record lists a doubt.", "r²SCAN+rVV10": -0.97, "HSE06-D3(BJ)": -1.17, "rev-vdW-DF2": -0.88, "RPBE": 1.06}], "agreement": {"margin": 0.03, "all methods but RPBE": {"on_each_member's_sign": {"agree": 4, "disagree": 0}, "on_each_pair's_order": {"agree": 5, "disagree": 0, "too_close_to_tell": 1}}, "all methods": {"on_each_member's_sign": {"agree": 2, "disagree": 2}, "on_each_pair's_order": {"agree": 4, "disagree": 1, "too_close_to_tell": 1}}, "HSE06-D3(BJ) against r²SCAN+rVV10": {"on_each_member's_sign": {"agree": 4, "disagree": 0}, "on_each_pair's_order": {"agree": 5, "disagree": 0, "too_close_to_tell": 1}, "mean_difference": -0.12, "mean_absolute_difference_as_percent_of_the_mean_size": 8.7, "mean_absolute_difference_in_changes_between_members_as_percent_of_their_mean_size": 13.9}, "rev-vdW-DF2 against r²SCAN+rVV10": {"on_each_member's_sign": {"agree": 4, "disagree": 0}, "on_each_pair's_order": {"agree": 6, "disagree": 0}, "mean_difference": 0.173, "mean_absolute_difference_as_percent_of_the_mean_size": 12.5, "mean_absolute_difference_in_changes_between_members_as_percent_of_their_mean_size": 13.1}, "RPBE against r²SCAN+rVV10": {"on_each_member's_sign": {"agree": 2, "disagree": 2}, "on_each_pair's_order": {"agree": 5, "disagree": 1}, "mean_difference": 1.39, "mean_absolute_difference_as_percent_of_the_mean_size": 100.7, "mean_absolute_difference_in_changes_between_members_as_percent_of_their_mean_size": 72.8}}}]}